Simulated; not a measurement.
{"formula": "BiAlTeO6", "space_group": "P-31c", "property": "refractive index and optical absorption", "method": {"name": "r²SCAN by independent particles, moved to HSE06's gap, without excitons, local fields, phonons or spin–orbit coupling", "program": "dft", "known_error": "In our tests on 54 crystals with direct gaps over 1.2 eV, it missed the refractive index measured below the gap by 3% on average, while Abbe numbers were about a quarter too high, and absorption near the edge was often only half the measured."}, "notes": ["If p, d or f levels of Bi and Te form a band edge, spin–orbit coupling mixes them, which can shrink the spread between polarisations.", "The onsets share the error of HSE06's gap. In our tests on 56 compounds of Tl, Pb or Bi, HSE06 without spin–orbit coupling missed the measured gap by 0.5 eV on average, and was usually too wide.", "The remaining notes are on the crystal's structure and ground state.", "With spin–orbit coupling a gap in r²SCAN is usually too narrow, so it needn't be nearer the real one than the gap without."], "caution": "Some of these results are doubtful; see the notes after them.", "values": {"refractive_index_at_long_wavelengths": 2.05, "electronic_permittivity": 4.21, "refractive_index_at_589_nm": 2.11, "refractive_index_at_589_nm_by_polarisation": {"across c": 2.1, "along c": 2.12}, "birefringence_at_long_wavelengths": 0.01, "birefringence_at_589_nm": 0.014, "abbe_number": 26, "onset_of_direct_absorption_at_1_per_μm_eV": 4.07, "onset_above_band_gap_eV": 0.3, "onset_of_direct_absorption_at_10_per_μm_eV": 4.5, "direct_absorption_at_589_nm_per_μm": 0, "efficiency_of_an_ideal_solar_cell_0.5_μm_thick_by_direct_absorption_percent": 0.0}, "structure": {"cell": {"a": 5.078, "c": 10.037}, "sites": [["Bi", "2b", 0, 0, 0], ["Al", "2c", "1/3", "2/3", 0.25], ["Te", "2d", "2/3", "1/3", 0.25], ["O", "12i", 0.0024, 0.3749, 0.1447]], "relaxed_in": "r²SCAN", "starting_structure": "a calculated one from the Alexandria database"}, "ground_state": {"method": "r²SCAN", "program": "dft", "energy_above_hull_meV_per_atom": 0, "magnetic_order": "none"}, "notes_on_the_results": {"notes": ["Every transition is moved up by 0.80 eV, which makes the least direct gap 4.00 eV, as in HSE06. The band gap in HSE06 is 3.76 eV, and without phonons nothing is absorbed between the two.", "The transition across r²SCAN's least direct gap, at Γ, is allowed: its Kane energy 2|p|²/m is 1.77 eV, as a mean over polarisations (0.00 across c and 5.3 along c).", "Some polarisation reaches 1 per μm at 4.01 eV, and at 4.33 eV all of them do, a spread of 0.32 eV. By axis, it is first reached at 4.33 eV across c and 4.01 eV along c.", "Up to 11 eV, the mean ε₂, smoothed, has peaks of 2.6 at 4.9 eV, 5.8 at 6.2 eV and 5.0 at 7.8 eV.", "Spin–orbit coupling, which is left out, narrows the least direct gap by 0.50 eV, and may move the onsets by as much.", "The remaining notes are on the crystal's structure and ground state.", "Without spin–orbit coupling, a wide gap in r²SCAN of an oxide of Bi is typically within about 10% of the measured edge of absorption."]}, "run_times": {"this_property": ["HSE06 single point with band energies (18 atoms, 48 k-points, bands at 2 k-points): 26 s on 16 vCPUs (AMD EPYC).", "r²SCAN single point with independent-particle optics, 2 runs (18 atoms, 75 k-points): 12 s (1 k-point for the optics, 28 empty bands) and 2.9 min (51 empty bands) on 4 vCPUs (AMD EPYC).", "Together these used 19 vCPU-minutes."]}}